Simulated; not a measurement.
{"material": "amorphous As₄₃S₄₀Se₁₇", "nominal_atomic_percent": {"As": 43.0, "S": 40.0, "Se": 17.0}, "how_its_cells_were_made": "A learned potential (a NEP) cooled 6 melts of about 100 atoms (starting temperature 1200 K) at 0.7 K/ps, under 0.3 GPa, and another, PET-MAD, annealed them. VASP, in r²SCAN+rVV10 without spin, then relaxed each glass's atoms and volume at 0 K. The melts were cooled under a load, which was chosen to bring six trial glasses near their measured densities. So fast a quench leaves more disorder than a real glass has, and the composition may really crystallise or unmix.", "cells": 6, "density": {"method": "The volume that VASP's r²SCAN+rVV10 gave after the learned potential's quench.", "known_error": "It was about 4% under the measured density in 32 chalcogenide glasses and films.", "g_per_cm3": 3.59}, "thermal_conductivity": {"method": "Calculated by the harmonic theory of Allen and Feldman, in r²SCAN+rVV10 without spin, by our plane-wave PAW DFT code. That relaxed each cell's atoms again at its volume, to 0.003 eV/Å, and found its force constants by perturbation theory, at 300 eV and Γ. They were interpolated to 4×4×4 wavevectors, with the long-ranged forces of the Born charges. A mode's diffusivity sums its couplings to the others by the heat flux, and we gave that sum's delta function a Gaussian's standard deviation of 0.5 to 0.54 meV, which is four spacings of the lower half of the modes. The modes have Bose–Einstein statistics, and the structure is frozen at every temperature. Anharmonicity, the long free paths of sound waves, any electrons' heat and a film's interfaces are left out.", "known_error": "It usually reads low, and it failed its check on changes. For about 35 chalcogenide glasses and films at room temperature, it gave a median of about 0.75 of the measured value, and 0.6 to 1.15 for eight in ten. Most bulk selenides read about 0.7, as did Ge₂Sb₂Te₅, the best-measured film, while one laboratory's films and two Te-rich glasses mostly read high. It followed the changes among bulk Ge–Ga–Se glasses, but among like tellurides it did worse than assuming none. Other temperatures are unchecked, and many such glasses soften or crystallise below 600 K.", "numerical_tests": "In tests on about ten chalcogenide cells, another k-point moved the value at 300 K by up to 4%, and the recommended 500 eV by about 1% at most. Leaving out the Born charges' forces lowered it by 2 to 6%. VASP's force constants, with our own sum, gave 7% more in one cell. Twice the atoms moved GeSe₂'s by −1 ± 3%.", "cautions": ["Some of these results are doubtful; see the notes after them."], "at_300_k_w_per_m_k": 0.165, "its_standard_error_over_the_cells": 0.004, "by_cell_at_300_k_w_per_m_k": {"1": 0.179, "2": 0.174, "3": 0.15, "4": 0.167, "5": 0.162, "6": 0.158}, "thermal_diffusivity_at_300_k_mm2_per_s": 0.117, "by_temperature_w_per_m_k": {"100 K": 0.143, "150 K": 0.154, "200 K": 0.16, "250 K": 0.163, "300 K": 0.165, "400 K": 0.167, "500 K": 0.168, "600 K": 0.168}, "notes_on_the_results": {"cautions": ["In cells 5 and 6, some interpolated modes away from Γ are imaginary, and are left out."]}}, "minimum_thermal_conductivity": {"method": "Cahill and Pohl's formula, for comparison, with the speeds of sound from Voigt's averages of VASP's r²SCAN+rVV10 elastic constants. For those a learned potential proposed how the ions follow a strain.", "known_error": "It reads high. For about 35 chalcogenides, the value at 300 K was a median 1.3 times the measured one, and 1.1 to 2.1 for eight in ten. Such cells' Young's moduli average about 14% under the measured ones, so the speeds are probably a little low.", "longitudinal_and_transverse_speeds_km_per_s": [2.43, 1.26], "at_300_k_w_per_m_k": 0.3, "at_high_temperature_w_per_m_k": 0.31}, "thermodynamics": {"method": "Our harmonic sums over the same r²SCAN+rVV10 modes of our DFT code, at constant volume.", "known_error": "They weren't checked against measurements. They leave out anharmonicity, expansion, the glass transition and the configurational entropy.", "heat_capacity_j_per_g_k": {"100 K": 0.258, "150 K": 0.322, "200 K": 0.359, "250 K": 0.38, "300 K": 0.392, "400 K": 0.406, "500 K": 0.413, "600 K": 0.417}, "vibrational_entropy_at_300_k_j_per_k_and_mole_of_atoms": 36.7, "zero_point_energy_mev_per_atom": 33.5}, "vibrations": {"method": "Our sums over the same harmonic r²SCAN+rVV10 modes and Allen–Feldman diffusivities of our DFT code, with the cells pooled. A participation ratio is 1 where all atoms share a mode's energy equally.", "known_error": "They weren't checked against measurements. In four cells of various glasses, VASP's wavenumbers agreed within about 5 cm⁻¹ (root mean square). So small a cell describes the lowest band poorly, and overstates a localised mode's participation ratio.", "columns": ["per cent of the modes", "their mean diffusivity in mm²/s", "per cent of the conductivity at 300 K", "their mean participation ratio at Γ", "per cent of the infrared intensity at Γ, by the Born charges of every cell"], "by_wavenumber_per_cm": {"0 to 50": [13.7, 0.332, 42.3, 0.44, 1.0], "50 to 100": [19.7, 0.178, 32.2, 0.44, 2.9], "100 to 150": [15.4, 0.092, 12.7, 0.33, 5.1], "150 to 200": [10.9, 0.036, 3.5, 0.17, 6.3], "200 to 250": [9.3, 0.019, 1.5, 0.08, 16.0], "250 to 300": [7.8, 0.026, 1.6, 0.08, 25.0], "300 to 350": [11.3, 0.049, 4.2, 0.13, 31.4], "350 to 400": [11.5, 0.025, 2.1, 0.11, 11.5], "400 to 450": [0.3, 0.002, 0.0, 0.03, 0.6], "450 to 500": [0.1, 0.0, 0.0, 0.02, 0.2]}}, "dielectric_response": {"method": "Perturbation theory in r²SCAN+rVV10 by our DFT code, on one shifted k-point, with the ions' part from the harmonic modes at Γ. One soft mode can dominate that part in a cell, so these are medians over every cell.", "known_error": "These weren't checked against measurements, and defect levels in a quenched cell's gap can inflate them. In 99 chalcogenide cells the electronic constant was a median 6% above that of a method in VASP, and the static one 9%. In cell 3, the program warned that the k-points may be too few for this response.", "electronic_dielectric_constant": 7.15, "static_dielectric_constant": 10.9, "mean_born_charges_e": {"As": 1.76, "S": -1.4, "Se": -1.15}}, "run_times": ["r²SCAN+rVV10 relaxation, perturbation theory with a field and Allen–Feldman sums in our DFT code, 6 runs (98 to 102 atoms): 540 to 916 s each on 16 vCPUs (AMD EPYC)."]}